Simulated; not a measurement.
{"material": "SrTiO₃/Ca₀.₅Pb₀.₅Sn₀.₅Ti₀.₅O₃ on Ca₀.₅Pb₀.₅Sn₀.₅Ti₀.₅O₃(001)", "family": "junctions of perovskite oxides", "design": {"substrate": "Ca0.5Pb0.5Sn0.5Ti0.5O3", "face": "001", "first": "SrTiO3", "second": "Ca0.5Pb0.5Sn0.5Ti0.5O3"}, "junction": "SrTiO₃/Ca₀.₅Pb₀.₅Sn₀.₅Ti₀.₅O₃ on Ca₀.₅Pb₀.₅Sn₀.₅Ti₀.₅O₃(001)", "structure": "perovskite", "substrate": "Ca₀.₅Pb₀.₅Sn₀.₅Ti₀.₅O₃", "face": "(001)", "method": {"program": "dft", "version": "0.2.0 for most permittivities and relaxations of superlattices", "settings": "PAW at 520 eV. Each layer is relaxed in r²SCAN as a strained bulk crystal. Its band edges are those of a dielectric-dependent hybrid, which is PBE0 with its share of exact exchange set once to the inverse of the layer's electronic permittivity in r²SCAN. r²SCAN adds the shifts from a finer k-mesh and from spin–orbit coupling. The potentials at the atoms of an r²SCAN superlattice line up the two layers, whose middles are held while the interfaces relax, and the barriers are the mean of its two interfaces'."}, "check_against_measurements": {"summary": "The barrier for holes was compared with five measured junctions (Schafranek et al., 2011; Treske et al., 2015; Baniecki et al., 2017; Kim et al., 2019; Hoffmann et al., 2026), which are too few for a verdict. Two of the five are photoemission values that their authors think 0.3 and 0.4 eV too small, and two more junctions were left out since laboratories disagree. Its mean error was 0.58 eV in a value, more than the measured values' mean size of 0.34 eV, and 0.43 eV in a change between two junctions, which beats predicting no change (0.73 eV) only through one of the five. Two barriers calculated as 1.1 eV were measured as 0.16 and 0.30 eV, and one calculated as −0.54 eV as 0.15 eV. HSE06, which hadn't been chosen beforehand, did better on the same five, with 0.37 eV in a value and 0.16 eV in a change. The barrier for electrons did worse than predicting no change, with a mean error of 1.2 eV on six junctions, whose values were derived from valence offsets and gaps, or from tunnelling fits that their authors call underestimates (Kim et al., 2017 and 2019; Cho et al., 2021). Alloys and the gaps are unchecked.", "properties": {"barrier for holes": {"bar": "missed, with too few cases, an error in a change of 0.43 eV, against a bar of 0.35 and 0.73 for predicting no change, and an error in a value of 0.58 eV, against a bar of 0.17", "least_change_taken_as_resolved": "0.75 eV"}}, "failed": {"barrier for electrons": "an error in a change of 0.83 eV, against a bar of 0.13 and 0.27 for predicting no change"}}, "warnings": "An alloy is one small ordered cell, the interfaces are undoped, and the atoms don't vibrate. Whether a layer could be grown, or would relax its strain, separate or take another structure, is untested. Each bulk layer keeps a centre of inversion, so a ferroelectric is calculated unpolarised. The superlattice's free planes can polarise. In five junctions with a titanate, barring their moves in the plane changed the r²SCAN line-up by up to 0.05 eV. Relaxed in the DFT code's r²SCAN, eleven alloys' lattice constants lay from 0.1% below to 0.8% above the interpolated ones, so an alloy's strains can be out by that much. Two B cations in equal amounts are in rock-salt order, whose gap may be far from a random alloy's. The layers share an AO plane at one interface and a BO₂ plane at the other, and the barriers are the mean of the two. Those planes leave no charge even where the cations' valences differ, so any electron gas is left out.", "definitions": "The barrier for electrons is the second layer's conduction edge less the first's, and that for holes is the first's valence edge less the second's. Of the four methods, the last is the result, and the only one that the check against measurements speaks of. The substrate only sets the lattice in the plane. Strain is positive under tension, against a lattice that in an alloy is interpolated linearly between calculated ones.", "barriers_from_the_first_layer_into_the_second_eV": {"r²SCAN": {"electrons": 0.862, "holes": -0.715}, "HSE06": {"electrons": 0.854, "holes": -0.965}, "dielectric-dependent hybrid": {"electrons": 0.882, "holes": -0.855}, "that hybrid with spin–orbit coupling": {"electrons": 0.857, "holes": -0.861}}, "calculated_alignment": "staggered (type II)", "layers": [{"material": "SrTiO₃", "is_an_ordered_model_of_an_alloy": false, "strains_along_the_cell_vectors_in_the_plane_percent": [1.0, 1.0], "principal_strains_in_the_plane_percent": [1.0, 1.0], "strain_along_the_growth_percent": -0.68, "mean_bonds_A": {"Ti–O": 1.965}, "mean_B_O_B_angles_degrees": {"in the plane": 174.6, "across the plane": 172.1}, "electronic_permittivity_r2scan": 5.67, "share_of_exact_exchange": 0.176, "orbitals_of_the_edges_r2scan": {"valence": {"O 2p": 0.999}, "conduction": {"O 2p": 0.007, "Ti 3d": 0.993}}, "gap_eV": {"r²SCAN": 2.281, "HSE06": 3.361, "dielectric-dependent hybrid": 3.427, "that hybrid with spin–orbit coupling": 3.418}, "structure_before_relaxing_A": {"symbols": ["O", "O", "O", "O", "O", "O", "O", "O", "O", "O", "O", "O", "Ti", "Ti", "Ti", "Ti", "Sr", "Sr", "Sr", "Sr"], "cell": [[5.579, 0.0, 0.0], [0.0, 5.579, 0.0], [0.0, 0.0, 7.7657]], "positions": [[1.255275, 1.534225, -0.194145], [4.044775, 1.255275, 0.194145], [1.534225, 4.323725, -0.194145], [4.323725, 4.044775, 0.194145], [0.278946, 0.0, 1.941425], [2.510554, 2.7895, 1.941425], [1.255275, 1.534225, 4.076995], [4.044775, 1.255275, 3.688705], [1.534225, 4.323725, 4.076995], [4.323725, 4.044775, 3.688705], [-0.278946, 0.0, 5.824275], [3.068446, 2.7895, 5.824275], [0.0, 0.0, 0.0], [2.7895, 2.7895, 0.0], [0.0, 0.0, 3.88285], [2.7895, 2.7895, 3.88285], [2.7895, 0.0, 1.941425], [0.0, 2.7895, 1.941425], [2.7895, 0.0, 5.824275], [0.0, 2.7895, 5.824275]]}, "structure_after_relaxing_A": {"symbols": ["O", "O", "O", "O", "O", "O", "O", "O", "O", "O", "O", "O", "Ti", "Ti", "Ti", "Ti", "Sr", "Sr", "Sr", "Sr"], "cell": [[5.579, 0.0, 0.0], [0.0, 5.579, 0.0], [0.0, 0.0, 7.759217]], "positions": [[1.392892, 1.396668, 7.665795], [4.182392, 1.392832, 0.093422], [1.396608, 4.186168, 7.665795], [4.186108, 4.182332, 0.093422], [0.134374, 0.000172, 1.939804], [2.655126, 2.789672, 1.939804], [1.392892, 1.396668, 3.973031], [4.182392, 1.392832, 3.786186], [1.396608, 4.186168, 3.973031], [4.186108, 4.182332, 3.786186], [5.444626, -0.000172, 5.819413], [2.923874, 2.789328, 5.819413], [0.0, 0.0, 0.0], [2.7895, 2.7895, 0.0], [0.0, 0.0, 3.879609], [2.7895, 2.7895, 3.879609], [2.788349, -0.000791, 1.939804], [0.001151, 2.788709, 1.939804], [2.790651, 0.000791, 5.819413], [-0.001151, 2.790291, 5.819413]]}}, {"material": "Ca₀.₅Pb₀.₅Sn₀.₅Ti₀.₅O₃", "is_an_ordered_model_of_an_alloy": true, "strains_along_the_cell_vectors_in_the_plane_percent": [0.0, 0.0], "principal_strains_in_the_plane_percent": [0.0, 0.0], "strain_along_the_growth_percent": 0.14, "mean_bonds_A": {"Sn–O": 2.059, "Ti–O": 1.968}, "mean_B_O_B_angles_degrees": {"in the plane": 157.5, "across the plane": 156.7}, "electronic_permittivity_r2scan": 5.42, "share_of_exact_exchange": 0.185, "orbitals_of_the_edges_r2scan": {"valence": {"O 2p": 0.701, "Pb 6s": 0.29}, "conduction": {"O 2s": 0.092, "O 2p": 0.068, "Sn 5s": 0.142, "Ti 3d": 0.656, "Pb 6p": 0.038}}, "gap_eV": {"r²SCAN": 2.428, "HSE06": 3.25, "dielectric-dependent hybrid": 3.454, "that hybrid with spin–orbit coupling": 3.414}, "structure_before_relaxing_A": {"symbols": ["O", "O", "O", "O", "O", "O", "O", "O", "O", "O", "O", "O", "Sn", "Ti", "Ti", "Sn", "Ca", "Pb", "Ca", "Pb"], "cell": [[5.579, 0.0, 0.0], [0.0, 5.579, 0.0], [0.0, 0.0, 7.89]], "positions": [[1.255275, 1.534225, -0.197247], [4.044775, 1.255275, 0.197247], [1.534225, 4.323725, -0.197247], [4.323725, 4.044775, 0.197247], [0.278954, 0.0, 1.9725], [2.510546, 2.7895, 1.9725], [1.255275, 1.534225, 4.142247], [4.044775, 1.255275, 3.747753], [1.534225, 4.323725, 4.142247], [4.323725, 4.044775, 3.747753], [-0.278954, 0.0, 5.9175], [3.068454, 2.7895, 5.9175], [0.0, 0.0, 0.0], [2.7895, 2.7895, 0.0], [0.0, 0.0, 3.945], [2.7895, 2.7895, 3.945], [2.7895, 0.0, 1.9725], [0.0, 2.7895, 1.9725], [2.7895, 0.0, 5.9175], [0.0, 2.7895, 5.9175]]}, "structure_after_relaxing_A": {"symbols": ["O", "O", "O", "O", "O", "O", "O", "O", "O", "O", "O", "O", "Sn", "Ti", "Ti", "Sn", "Ca", "Pb", "Ca", "Pb"], "cell": [[5.579, 0.0, 0.0], [0.0, 5.579, 0.0], [-0.029785, -0.038693, 7.901162]], "positions": [[1.243395, 1.545717, 7.660964], [3.927743, 1.201577, 0.330144], [1.621472, 4.338731, 7.571018], [4.30582, 3.994591, 0.240198], [0.431073, -0.037881, 2.022956], [2.451925, 2.959961, 1.927185], [1.193653, 1.489183, 4.208823], [3.990889, 1.138809, 3.611749], [1.558325, 4.401499, 4.289413], [4.355562, 4.051124, 3.692339], [5.118142, -0.000811, 5.878206], [3.09729, 2.580346, 5.973977], [-0.0, 0.0, 0.0], [2.7895, 2.7895, -0.0], [-0.014893, -0.019346, 3.950581], [2.774607, 2.770154, 3.950581], [2.812119, -0.191177, 1.965579], [-0.053889, 2.677173, 1.974408], [2.737096, 0.152484, 5.935583], [0.024104, 2.863134, 5.926754]]}}], "superlattice": {"thicknesses_A": {"Ca₀.₅Pb₀.₅Sn₀.₅Ti₀.₅O₃": 21.7, "SrTiO₃": 25.2}, "atoms_held": [1, 3, 6, 8, 11, 14, 17, 20, 23, 26, 29, 31, 34, 36, 39, 42, 45, 48, 51, 53, 56, 59, 63, 66, 70, 73, 76, 79, 82, 85, 89, 92, 95, 98, 102, 105, 108, 111, 115, 118], "structure_before_relaxing_A": {"symbols": ["O", "O", "O", "O", "O", "O", "O", "O", "O", "O", "O", "O", "O", "O", "O", "O", "O", "O", "O", "O", "O", "O", "O", "O", "O", "O", "O", "O", "O", "O", "O", "O", "O", "Sn", "Sn", "Sn", "Ti", "Ti", "Ti", "Ti", "Ti", "Sn", "Sn", "Sn", "Ca", "Ca", "Ca", "Pb", "Pb", "Pb", "Ca", "Ca", "Pb", "Pb", "Pb", "O", "O", "O", "O", "O", "O", "O", "O", "O", "O", "O", "O", "O", "O", "O", "O", "O", "O", "O", "O", "O", "O", "O", "O", "O", "O", "O", "O", "O", "O", "O", "O", "O", "O", "O", "O", "O", "O", "O", "Ti", "Ti", "Ti", "Ti", "Ti", "Ti", "Ti", "Ti", "Ti", "Ti", "Ti", "Ti", "Ti", "Sr", "Sr", "Sr", "Sr", "Sr", "Sr", "Sr", "Sr", "Sr", "Sr", "Sr", "Sr", "Sr"], "cell": [[5.579, 0.0, 0.0], [0.0, 5.579, 0.0], [-0.081909, -0.106406, 46.945651]], "positions": [[1.191271, 1.478004, 46.705453], [1.243395, 1.545717, 7.660964], [1.21361, 1.507024, 15.562126], [3.897958, 1.162884, 8.231306], [3.868173, 1.124191, 16.132468], [1.569348, 4.271018, 46.615507], [1.621472, 4.338731, 7.571018], [1.591687, 4.300038, 15.47218], [4.276035, 3.955898, 8.14136], [4.24625, 3.917205, 16.042522], [0.431073, 5.541119, 2.022956], [0.401288, 5.502426, 9.924118], [0.371503, 5.463733, 17.82528], [2.451925, 2.959961, 1.927185], [2.42214, 2.921268, 9.828347], [2.392355, 2.882575, 17.729509], [1.193653, 1.489183, 4.208823], [1.163868, 1.45049, 12.109985], [1.134083, 1.411797, 20.011147], [3.990889, 1.138809, 3.611749], [3.961104, 1.100116, 11.512911], [3.931319, 1.061423, 19.414073], [1.558325, 4.401499, 4.289413], [1.52854, 4.362806, 12.190575], [1.498755, 4.324113, 20.091737], [4.355562, 4.051124, 3.692339], [4.325777, 4.012431, 11.593501], [4.295992, 3.973738, 19.494663], [5.118142, -0.000811, 5.878206], [5.088357, 5.539496, 13.779368], [3.09729, 2.580346, 5.973977], [3.067505, 2.541653, 13.875139], [3.03772, 2.50296, 21.776301], [0.0, -0.0, -0.0], [5.549215, 5.540307, 7.901162], [5.51943, 5.501614, 15.802324], [2.759715, 2.750807, 7.901162], [2.72993, 2.712114, 15.802324], [5.564107, 5.559654, 3.950581], [5.534322, 5.520961, 11.851743], [5.504537, 5.482268, 19.752905], [2.774607, 2.770154, 3.950581], [2.744822, 2.731461, 11.851743], [2.715037, 2.692768, 19.752905], [2.812119, 5.387823, 1.965579], [2.782334, 5.34913, 9.866741], [2.752549, 5.310437, 17.767903], [5.525111, 2.677173, 1.974408], [5.495326, 2.63848, 9.87557], [5.465541, 2.599787, 17.776732], [2.737096, 0.152484, 5.935583], [2.707311, 0.113791, 13.836745], [0.024104, 2.863134, 5.926754], [-0.005681, 2.824441, 13.827916], [-0.035466, 2.785748, 21.729078], [1.310983, 1.290262, 23.574578], [1.310983, 1.290262, 31.333795], [1.310983, 1.290262, 39.093012], [4.100483, 1.286426, 23.761422], [4.100483, 1.286426, 31.520639], [4.100483, 1.286426, 39.279856], [4.182392, 1.392832, 0.093422], [1.314699, 4.079762, 23.574578], [1.314699, 4.079762, 31.333795], [1.314699, 4.079762, 39.093012], [4.104199, 4.075926, 23.761422], [4.104199, 4.075926, 31.520639], [4.104199, 4.075926, 39.279856], [4.186108, 4.182332, 0.093422], [0.052465, 5.472766, 25.607804], [0.052465, 5.472766, 33.367021], [0.052465, 5.472766, 41.126238], [2.573217, 2.683266, 25.607804], [2.573217, 2.683266, 33.367021], [2.573217, 2.683266, 41.126238], [1.310983, 1.290262, 27.641031], [1.310983, 1.290262, 35.400248], [1.310983, 1.290262, 43.159465], [4.100483, 1.286426, 27.454186], [4.100483, 1.286426, 35.213403], [4.100483, 1.286426, 42.97262], [1.314699, 4.079762, 27.641031], [1.314699, 4.079762, 35.400248], [1.314699, 4.079762, 43.159465], [4.104199, 4.075926, 27.454186], [4.104199, 4.075926, 35.213403], [4.104199, 4.075926, 42.97262], [5.362717, 5.472422, 21.728196], [5.362717, 5.472422, 29.487413], [5.362717, 5.472422, 37.24663], [5.362717, 5.472422, 45.005847], [2.841965, 2.682922, 29.487413], [2.841965, 2.682922, 37.24663], [2.841965, 2.682922, 45.005847], [5.497091, 5.472594, 23.668], [5.497091, 5.472594, 31.427217], [5.497091, 5.472594, 39.186434], [2.707591, 2.683094, 23.668], [2.707591, 2.683094, 31.427217], [2.707591, 2.683094, 39.186434], [2.7895, 2.7895, -0.0], [5.497091, 5.472594, 27.547609], [5.497091, 5.472594, 35.306826], [5.497091, 5.472594, 43.066043], [2.707591, 2.683094, 27.547609], [2.707591, 2.683094, 35.306826], [2.707591, 2.683094, 43.066043], [2.70644, 5.471803, 25.607804], [2.70644, 5.471803, 33.367021], [2.70644, 5.471803, 41.126238], [5.498242, 2.682303, 25.607804], [5.498242, 2.682303, 33.367021], [5.498242, 2.682303, 41.126238], [2.708742, 5.473385, 21.728196], [2.708742, 5.473385, 29.487413], [2.708742, 5.473385, 37.24663], [2.708742, 5.473385, 45.005847], [5.49594, 2.683885, 29.487413], [5.49594, 2.683885, 37.24663], [5.49594, 2.683885, 45.005847]]}, "structure_after_relaxing_A": {"symbols": ["O", "O", "O", "O", "O", "O", "O", "O", "O", "O", "O", "O", "O", "O", "O", "O", "O", "O", "O", "O", "O", "O", "O", "O", "O", "O", "O", "O", "O", "O", "O", "O", "O", "Sn", "Sn", "Sn", "Ti", "Ti", "Ti", "Ti", "Ti", "Sn", "Sn", "Sn", "Ca", "Ca", "Ca", "Pb", "Pb", "Pb", "Ca", "Ca", "Pb", "Pb", "Pb", "O", "O", "O", "O", "O", "O", "O", "O", "O", "O", "O", "O", "O", "O", "O", "O", "O", "O", "O", "O", "O", "O", "O", "O", "O", "O", "O", "O", "O", "O", "O", "O", "O", "O", "O", "O", "O", "O", "O", "Ti", "Ti", "Ti", "Ti", "Ti", "Ti", "Ti", "Ti", "Ti", "Ti", "Ti", "Ti", "Ti", "Sr", "Sr", "Sr", "Sr", "Sr", "Sr", "Sr", "Sr", "Sr", "Sr", "Sr", "Sr", "Sr"], "cell": [[5.579, 0.0, 0.0], [0.0, 5.579, 0.0], [-0.081909, -0.106406, 46.945651]], "positions": [[1.160654, 1.487306, 46.744686], [1.243395, 1.545717, 7.660964], [1.200558, 1.514569, 15.563442], [3.897958, 1.162884, 8.231306], [3.853234, 1.110891, 16.120691], [1.525976, 4.213539, 46.721964], [1.621472, 4.338731, 7.571018], [1.592882, 4.303737, 15.477259], [4.276035, 3.955898, 8.14136], [4.247798, 3.908935, 16.033924], [0.414087, 5.528742, 2.050695], [0.401288, 5.502426, 9.924118], [0.34343, 5.45497, 17.809943], [2.477863, 2.945161, 1.947666], [2.42214, 2.921268, 9.828347], [2.406165, 2.863224, 17.716922], [1.191018, 1.484326, 4.218972], [1.163868, 1.45049, 12.109985], [1.107519, 1.415068, 19.951978], [3.983198, 1.12581, 3.629558], [3.961104, 1.100116, 11.512911], [3.912118, 1.021913, 19.472198], [1.560264, 4.398893, 4.298891], [1.52854, 4.362806, 12.190575], [1.460316, 4.27644, 19.978791], [4.35904, 4.042303, 3.711933], [4.325777, 4.012431, 11.593501], [4.286401, 3.959476, 19.557588], [5.114269, -0.0018, 5.887224], [5.088357, 5.539496, 13.779368], [3.099036, 2.576766, 5.981646], [3.067505, 2.541653, 13.875139], [2.948189, 2.620259, 21.76756], [-0.000105, -0.010175, 0.047001], [5.549215, 5.540307, 7.901162], [5.513857, 5.502711, 15.79365], [2.759715, 2.750807, 7.901162], [2.736801, 2.705485, 15.79377], [5.551776, 5.562687, 3.972744], [5.534322, 5.520961, 11.851743], [5.537397, 5.478278, 19.738585], [2.774052, 2.765735, 3.963702], [2.744822, 2.731461, 11.851743], [2.712177, 2.663548, 19.734206], [2.795014, 5.382426, 1.98758], [2.782334, 5.34913, 9.866741], [2.745972, 5.296673, 17.761171], [5.524447, 2.697239, 1.966013], [5.495326, 2.63848, 9.87557], [5.486756, 2.617164, 17.791121], [2.73355, 0.151215, 5.940015], [2.707311, 0.113791, 13.836745], [0.024961, 2.865408, 5.929465], [-0.005681, 2.824441, 13.827916], [-0.064576, 2.845796, 21.774575], [1.341291, 1.236397, 23.604228], [1.310983, 1.290262, 31.333795], [1.340128, 1.232319, 39.080957], [4.129592, 1.280696, 23.86111], [4.100483, 1.286426, 31.520639], [4.143173, 1.295576, 39.290237], [3.914679, 1.177618, 0.292664], [1.322839, 4.048604, 23.569925], [1.314699, 4.079762, 31.333795], [1.287027, 4.022931, 39.070065], [4.073696, 4.086418, 23.83071], [4.104199, 4.075926, 31.520639], [4.065599, 4.086531, 39.281325], [4.320141, 3.95887, 0.169569], [0.089042, 5.4244, 25.626826], [0.052465, 5.472766, 33.367021], [0.088137, 5.425222, 41.115004], [2.544699, 2.664722, 25.626001], [2.573217, 2.683266, 33.367021], [2.541193, 2.665103, 41.115138], [1.333795, 1.244077, 27.663866], [1.310983, 1.290262, 35.400248], [1.310535, 1.267883, 43.156415], [4.137647, 1.290145, 27.448125], [4.100483, 1.286426, 35.213403], [4.123815, 1.2851, 42.887634], [1.302329, 4.032224, 27.676215], [1.314699, 4.079762, 35.400248], [1.327589, 4.055612, 43.187018], [4.075065, 4.076952, 27.461522], [4.104199, 4.075926, 35.213403], [4.088497, 4.066979, 42.921918], [5.284363, 5.436918, 21.730662], [5.354811, 5.460928, 29.494904], [5.362717, 5.472422, 37.24663], [5.257904, 5.468871, 44.959231], [2.854641, 2.662352, 29.49565], [2.841965, 2.682922, 37.24663], [2.936655, 2.612195, 44.996254], [5.494422, 5.603209, 23.679607], [5.497091, 5.472594, 31.427217], [5.501265, 5.556603, 39.179042], [2.723116, 2.791024, 23.70838], [2.707591, 2.683094, 31.427217], [2.701145, 2.769961, 39.185679], [2.747327, 2.774401, 0.004903], [5.503695, 5.57045, 27.55091], [5.497091, 5.472594, 35.306826], [5.490121, 5.58631, 43.038311], [2.705644, 2.781373, 27.565413], [2.707591, 2.683094, 35.306826], [2.716978, 2.788608, 43.057264], [2.705678, 5.554728, 25.641365], [2.70644, 5.471803, 33.367021], [2.704441, 5.54927, 41.104555], [5.504676, 2.774801, 25.632968], [5.498242, 2.682303, 33.367021], [5.500357, 2.762772, 41.102747], [2.717045, 5.550194, 21.775153], [2.713934, 5.505115, 29.505483], [2.708742, 5.473385, 37.24663], [2.703155, 5.554177, 44.950895], [5.493861, 2.714141, 29.504227], [5.49594, 2.683885, 37.24663], [5.497291, 2.770186, 44.936431]]}}, "run_times": ["r²SCAN relaxation of a strained layer in the DFT code, 4 runs (20 atoms): 25 to 86 s each on 16 vCPUs (AMD EPYC, Intel Xeon).", "r²SCAN bands and permittivity of a strained layer in the DFT code, 2 runs (20 atoms): 97 to 223 s each on 16 vCPUs (Intel Xeon).", "r²SCAN, HSE06, dielectric-dependent hybrid and spin–orbit levels of a strained layer in the DFT code, 2 runs (20 atoms): 119 to 126 s each on 16 vCPUs (AMD EPYC).", "r²SCAN relaxation of the superlattice (120 atoms): 422 s on 16 vCPUs (AMD EPYC)."]}